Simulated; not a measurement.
{"formula": "Cs2Sr2BiP", "space_group": "P4mm", "property": "orbital make-up of the electronic states", "method": {"name": "r²SCAN+rVV10, with Löwdin's projections of the states", "program": "our DFT code", "known_error": "In our tests on 61 crystals, our DFT code and VASP agreed within 0.05 eV on a centre and 1 point on a share nine times in ten, but another choice of orbitals often changes a share by 10 to 60% of itself, and typically moves a centre by 0.1 eV, or by 0.3 for an early metal's d and 0.7 for a metal's p."}, "notes": ["Our DFT code projects the states on free atoms' orbitals, made orthogonal by Löwdin's method, and our own script averages over energy, so counts and shares are approximate.", "A shell's centre is the mean energy of the middle 80% of its filled states, over all its element's atoms, and its marks are the means around their 10% and 90% points. Its count includes its share of the bonds, so a formally empty shell has one too.", "Energies are from the valence-band top, and states are counted down to −17 eV. A shell may have gaps between its marks, so its centre is a mean and needn't be a level. Weight in a distant band can pull a mark far out, and the centre too.", "The shares of the highest filled and the lowest empty state are means over any states that are degenerate with them. Those within 0.3 eV can differ, since a flatter band nearby can outweigh that state.", "The empty d shell of Sr is projected on for the shares, and not for the counts.", "The empty d shell of Cs isn't projected on, so the other atoms' shares take in part of that weight.", "The d shell of Sr is wide enough to take in part of the neighbours' states, so its weight in the filled states can be too high.", "These states are calculated without spin–orbit coupling, which would split Bi 6p and Cs 5p.", "The remaining notes are on the crystal's structure and ground state.", "Without spin–orbit coupling, the gap in r²SCAN+rVV10 of a compound of Pb, Bi or Po can be far wider than the real one, as it is in PbTe and Bi₂Te₃.", "With spin–orbit coupling a gap in r²SCAN+rVV10 is usually too narrow, so it needn't be nearer the real one than the gap without."], "caution": "Some of these results are doubtful; see the notes after them.", "values": {"filled_shells": {"Cs 5p": {"electrons_per_atom": 6.0, "centre_eV": -9.49, "lower_mark_eV": -9.9, "upper_mark_eV": -9.1}, "Bi 6s": {"electrons_per_atom": 1.8, "centre_eV": -9.05, "lower_mark_eV": -9.9, "upper_mark_eV": -8.8}, "Bi 6p": {"electrons_per_atom": 4.9, "centre_eV": -0.47, "lower_mark_eV": -1.3, "upper_mark_eV": -0.1}, "P 3p": {"electrons_per_atom": 4.9, "centre_eV": -0.65, "lower_mark_eV": -1.3, "upper_mark_eV": -0.3}}, "shares_within_0.3_eV_of_the_valence_band_top_percent": {"Bi 6p": 57, "P 3p": 23, "Sr 4d": 14, "the rest": 6}, "shares_within_0.3_eV_of_the_conduction_band_bottom_percent": {"Bi 6s": 11, "Sr 4d": 4, "P 3p": 3, "Bi 6p": 3, "the rest": 79}, "shares_of_the_highest_filled_state_percent": {"Bi 6p": 70, "P 3p": 17, "Sr 4d": 9, "the rest": 4}, "shares_of_the_lowest_empty_state_percent": {"Bi 6s": 12, "P 3p": 2, "Bi 6p": 1, "Sr 4d": 1, "the rest": 84}}, "structure": {"cell": {"a": 5.513, "c": 8.573}, "sites": [["Cs", "1a", 0, 0, 0], ["Cs", "1b", 0.5, 0.5, 0.2484], ["Sr", "2c", 0.5, 0, 0.6511], ["Bi", "1a", 0, 0, 0.4305], ["P", "1b", 0.5, 0.5, 0.8115]], "relaxed_in": "r²SCAN+rVV10", "starting_structure": "a calculated one from the Open Quantum Materials Database"}, "ground_state": {"method": "r²SCAN+rVV10", "program": "our DFT code", "energy_above_hull_meV_per_atom": 36, "magnetic_order": "none"}, "notes_on_the_results": {"notes": ["The highest energy at which Cs 5p holds most of the states is −9.17 eV, and the next band begins 0.15 eV above that.", "The rest of the states lies in shells that aren't named, such as most elements' outer s, or in no orbital, as between the atoms. At the conduction-band bottom it is so large that the named shells are a poor description. Most metals' empty p shells aren't projected on, so their neighbours' counts and shares take in part of that weight."]}, "run_times": {"this_property": ["Our DFT code, r²SCAN+rVV10 single point with density of states, 2 runs (6 atoms, 75 k-points, 700-point k-mesh for the density of states): 16 to 20 s each on 16 vCPUs (Intel Xeon).", "Of these, the runs added for the analysis of the shells (methods run: r²SCAN+rVV10) used 4.3 vCPU-minutes.", "Of these, the runs added for the analysis of the band edges (methods run: r²SCAN+rVV10) used 5.3 vCPU-minutes.", "A calculation may also rest on runs that weren't added for it."]}}